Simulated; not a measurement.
{"formula": "La2AlSn2", "space_group": "Immm", "property": "optical response and colour of a metal", "method": {"name": "r²SCAN", "program": "dft", "known_error": "In our tests on 21 metals, its reflectance near 633 nm missed the measured one by 4 percentage points in the median, but by 19 to 28 in copper, TiN and AuAl₂, and in an earlier test by 38 in VN."}, "notes": ["The spectrum is that of independent particles, without local fields or spin–orbit coupling. The free electrons' damping isn't calculated, but taken as 0.1 eV. The transitions between bands are smeared by 0.1 eV, and their lifetimes, which would smooth peaks and dips, are left out.", "A reflectance is a flat surface's at normal incidence, and the colour is that of its mirror reflection in daylight. They and ε are means over polarisations. The film is free-standing and has that mean ε, and the sunlight is AM1.5G. The sphere is far smaller than the wavelength, and a value for a range is a mean over photon energy.", "These are the figures of the magnetic order that is given, and can change much with that order. The plasma energy and colour can be far off if the moments are false. r²SCAN misplaces the f levels of La, so the transitions from or to them are unreliable.", "The lowest plasmon is taken as the first energy at which ε₁ rises through zero with an ε₂ under 2, or under 5 if that zero is sharp. The strongest peak of energy loss can lie far higher. Over 8 eV ε₁ often grazes zero, so the plasmon can be many eV wide, and another zero could have counted. Its energy hasn't been tested against measurement."], "caution": "The crystal's structure or ground state is in some doubt; see the notes after the results.", "structure": {"cell": {"a": 4.492, "b": 6.621, "c": 9.706}, "sites": [["La", "4i", 0, 0, 0.2901], ["Al", "2b", 0, 0.5, 0.5], ["Sn", "4g", 0, 0.2698, 0]], "relaxed_in": "r²SCAN", "starting_structure": "a guess, made by putting other elements into a structure that a learned potential had relaxed, and scaling its cell"}, "values": {"unscreened_plasma_energy_of_free_electrons_eV": 3.32, "least_unscreened_plasma_energy_over_polarisations_eV": 2.28, "polarisation_of_plasmon_and_onset": "along b", "lowest_plasmon_eV": 12.56, "interband_onset_eV": null, "reflectance_percent": {"450 nm": 51, "550 nm": 53, "633 nm": 53, "650 nm": 53}, "permittivity_at_633_nm": {"ε1": 3.3, "ε2": 21}, "interband_ε2": {"0.5 eV": 32, "0.75 eV": 25, "1 eV": 24, "1.25 eV": 22, "1.5 eV": 23, "2 eV": 20, "3 eV": 15, "5 eV": 9.1}, "colour_CIELAB": {"L*": 78, "a*": 0, "b*": 1, "C*": 1}, "sunlight_absorbed_by_an_opaque_piece_percent": 46, "daylight_through_a_10_nm_film_percent": 23, "width_of_hyperbolic_range_eV": 0.0, "absorption_of_a_small_sphere_in_water_um2_per_um3": {"400 to 700 nm": 14, "700 to 1350 nm": 4.5}, "mean_interband_ε2_from_800_to_2500_nm": 25}, "ground_state": {"method": "r²SCAN", "program": "dft", "energy_above_hull_meV_per_atom": 69, "magnetic_order": "ferromagnetic"}, "notes_on_the_results": {"notes": ["The free electrons' plasma energy is 3.32 eV (2.7 along a, 4.5 along b and 2.3 along c). The plasmon is given for light polarised along b, where the crystal conducts best. With the transitions between bands, the lowest plasmon lies at 12.56 eV, where that polarisation's ε₁ rises through zero and ε₂, with the free electrons' part, is 0.28.", "For light polarised along b, the ε₂ of the transitions between bands is already over 1 at 0.3 eV, the lowest energy that is looked at, so no onset is given. A clear window, in which it stays under 1 just above the plasmon, is looked for only where the plasmon lies under 5 eV.", "At 633 nm, by axis, ε is 7.6 + 22i along a, −4.4 + 21i along b and 6.9 + 19i along c. Depending on the polarisation, it reflects 51% along a, 59% along b and 48% along c, a contrast of 11 points.", "The absorption of a small sphere of it in water has no strong, clear peak between 0.5 and 5 eV, but rises to 59 μm² per μm³ by 5 eV. The sphere's plasmon needs ε₁ near −3.5 and a small ε₂.", "From 0.49 eV to 3.38 eV, ε₁ is negative for one polarisation and positive for another, and that is the widest of several such stretches. But to count as hyperbolic it has to be larger in size than ε₂ in both, and no such range is 0.05 eV wide. Within that stretch it comes nearest at 0.70 eV, where ε is 13 + 25i along a, −27 + 47i along b and 8.8 + 15i along c.", "The remaining notes are on the crystal's structure and ground state.", "DFT often gives a metal weak moments that the real one lacks, so this one's may not be real."]}, "run_times": {"this_property": ["r²SCAN single point with independent-particle optics (5 atoms, 648 k-points, 324-point k-mesh for the optics, 92 bands, k·p interpolation between the k-points, spin-polarised): 1.8 min on 4 vCPUs (AMD EPYC)."]}}